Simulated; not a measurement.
{"formula": "Na2CaZrSe4", "space_group": "P2/m", "property": "electric field gradients and quadrupole couplings", "method": {"name": "r²SCAN+rVV10", "program": "dft", "known_error": "In our tests on 74 crystals, 83 quadrupole couplings of various elements lay typically 10% from the measured ones, and within 25% four times in five, though small ones can be far off."}, "notes": ["The gradients are for atoms at rest. Vzz is the tensor's principal value of largest size. A coupling is the size of eQVzz/h, for the isotope's tabulated quadrupole moment Q (Stone, IAEA, INDC(NDS)-0833, 2021). A site's number counts its element's sites in the structure's order."], "caution": "Some of these results are doubtful; see the notes after them.", "structure": {"cell": {"a": 7.055, "b": 4.015, "c": 7.195, "beta": 108.29}, "sites": [["Na", "1a", 0, 0, 0], ["Na", "1e", 0.5, 0.5, 0], ["Ca", "1f", 0, 0.5, 0.5], ["Zr", "1g", 0.5, 0, 0.5], ["Se", "2m", 0.2654, 0, 0.7299], ["Se", "2n", 0.2749, 0.5, 0.2745]], "relaxed_in": "r²SCAN+rVV10", "starting_structure": "a calculated one from the Alexandria database"}, "values": {"sites": {"Na1": {"Vzz_1e21_V_per_m2": 0.157, "asymmetry": 0.71, "Vzz_axis": "along b", "isotope": "23Na", "quadrupole_coupling_size_MHz": 0.394, "highest_NQR_line_MHz": 0.213}, "Na2": {"Vzz_1e21_V_per_m2": -0.2, "asymmetry": 0.84, "Vzz_axis": "at 62° to its shortest bond (to Se)", "isotope": "23Na", "quadrupole_coupling_size_MHz": 0.511, "highest_NQR_line_MHz": 0.284}, "Ca": {"Vzz_1e21_V_per_m2": 0.72, "asymmetry": 0.76, "isotope": "43Ca", "quadrupole_coupling_size_MHz": 0.714, "highest_NQR_line_MHz": 0.144}, "Zr": {"Vzz_1e21_V_per_m2": -6.19, "asymmetry": 0.09, "isotope": "91Zr", "quadrupole_coupling_size_MHz": 26.3, "highest_NQR_line_MHz": 7.89}, "Se1": {"Vzz_1e21_V_per_m2": 5.53, "asymmetry": 0.48}, "Se2": {"Vzz_1e21_V_per_m2": -10.2, "asymmetry": 0.25}}}, "ground_state": {"method": "r²SCAN+rVV10", "program": "dft", "energy_above_hull_meV_per_atom": 26, "magnetic_order": "none"}, "notes_on_the_results": {"notes": ["Where the asymmetry is near 1, Vzz's sign and axis say little.", "The remaining notes are on the crystal's structure and ground state.", "At its size, the gap in r²SCAN+rVV10 is typically 20 to 40% too narrow, by our tests, and can be under half the real one."]}, "run_times": {"this_property": ["r²SCAN+rVV10 single point with electric field gradients (8 atoms, 210 k-points): 30 s on 4 vCPUs (Intel Xeon)."]}}